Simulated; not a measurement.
{"series": "Ions by the loss of X from S(NEtMe)X, in the gas", "what_changes": "the ligand X", "about": "These values are gathered from the members' own records, and the series may have further members that aren't given here. A pair of members is compared in the methods that have both. The methods disagree on it if two put it in opposite orders, each by more than any stated margin, and it's otherwise too close to tell if one is within that margin. Signs are counted likewise. A percentage is null where the mean size is within the margin. Agreement between methods doesn't show that they're right.", "quantities": [{"quantity": "the threshold at 0 K of dissociative attachment, with the electron on what is lost, in eV", "methods_and_checks": ["A threshold is the least energy that an electron has to bring for the parts at rest, with no barrier or resonance calculated, and a negative one means that the step gives out energy. Single points in PySCF, in a triple-zeta basis with diffuse functions (quadruple zeta for CCSD(T)), on ωB97X-D3(BJ) structures, with a shared spin–orbit shift and, unless the value is vertical, zero-point energy. A member may never have been made. Each ion has the lowest form that any start reached. Other isomers weren't searched for, and may lie lower. Thresholds of attachment aren't checked against measurements."], "members": [{"member": "e⁻ + SH(NEtMe) → S(NEtMe) + H⁻ (X = H)", "ωB97M-V": 2.15, "PBE0-D3(BJ)": 2.2, "r²SCAN-D4": 2.09, "B2GP-PLYP-D3(BJ)": 2.29, "CCSD(T)": 2.22}, {"member": "e⁻ + S(NHMe)(NEtMe) → S(NEtMe) + NHMe⁻ (X = NHMe, methylamido)", "ωB97M-V": 1.87, "PBE0-D3(BJ)": 1.89, "r²SCAN-D4": 1.73, "B2GP-PLYP-D3(BJ)": 1.8, "CCSD(T)": 1.83}, {"member": "e⁻ + S(NEtMe)2 → S(NEtMe) + NEtMe⁻ (X = NEtMe, ethylmethylamido)", "ωB97M-V": 1.46, "PBE0-D3(BJ)": 1.42, "r²SCAN-D4": 1.23, "B2GP-PLYP-D3(BJ)": 1.38, "CCSD(T)": 1.45}], "agreement": {"margin": 0.05, "all methods": {"on_each_member's_sign": {"agree": 3, "disagree": 0}, "on_each_pair's_order": {"agree": 3, "disagree": 0}}, "PBE0-D3(BJ) against ωB97M-V": {"on_each_member's_sign": {"agree": 3, "disagree": 0}, "on_each_pair's_order": {"agree": 3, "disagree": 0}, "mean_difference": 0.01, "mean_absolute_difference_as_percent_of_the_mean_size": 2.0, "mean_absolute_difference_in_changes_between_members_as_percent_of_their_mean_size": 13.0}, "r²SCAN-D4 against ωB97M-V": {"on_each_member's_sign": {"agree": 3, "disagree": 0}, "on_each_pair's_order": {"agree": 3, "disagree": 0}, "mean_difference": -0.143, "mean_absolute_difference_as_percent_of_the_mean_size": 7.8, "mean_absolute_difference_in_changes_between_members_as_percent_of_their_mean_size": 24.6}, "B2GP-PLYP-D3(BJ) against ωB97M-V": {"on_each_member's_sign": {"agree": 3, "disagree": 0}, "on_each_pair's_order": {"agree": 3, "disagree": 0}, "mean_difference": -0.00333, "mean_absolute_difference_as_percent_of_the_mean_size": 5.3, "mean_absolute_difference_in_changes_between_members_as_percent_of_their_mean_size": 31.9}, "CCSD(T) against ωB97M-V": {"on_each_member's_sign": {"agree": 3, "disagree": 0}, "on_each_pair's_order": {"agree": 3, "disagree": 0}, "mean_difference": 0.00667, "mean_absolute_difference_as_percent_of_the_mean_size": 2.2, "mean_absolute_difference_in_changes_between_members_as_percent_of_their_mean_size": 15.9}}}, {"quantity": "the threshold at 0 K of dissociative ionisation, in eV", "methods_and_checks": ["A threshold is the least energy that an electron has to bring for the parts at rest, with no barrier or resonance calculated, and a negative one means that the step gives out energy. Single points in PySCF, in a triple-zeta basis with diffuse functions (quadruple zeta for CCSD(T)), on ωB97X-D3(BJ) structures, with a shared spin–orbit shift and, unless the value is vertical, zero-point energy. A member may never have been made. Each ion has the lowest form that any start reached. Other isomers weren't searched for, and may lie lower. The check that follows covers only the members that are marked as within it. On 16 measured thresholds of dissociative ionisation (of halomethanes, three hydrides and three carbonyls), ωB97M-V is off by a mean of 0.25 eV (2.1%), which passes the limit of 3% that was set beforehand, as do its trends."], "members": [{"member": "e⁻ + SH(NEtMe) → S(NEtMe)⁺ + H + 2 e⁻ (X = H)", "ωB97M-V": 10.47, "PBE0-D3(BJ)": 10.44, "r²SCAN-D4": 10.39, "B2GP-PLYP-D3(BJ)": 10.34, "CCSD(T)": 10.43}, {"member": "e⁻ + S(NHMe)(NEtMe) → S(NEtMe)⁺ + NHMe + 2 e⁻ (X = NHMe, methylamido)", "ωB97M-V": 9.82, "PBE0-D3(BJ)": 9.82, "r²SCAN-D4": 9.61, "B2GP-PLYP-D3(BJ)": 9.71, "CCSD(T)": 9.75}, {"member": "e⁻ + S(NEtMe)2 → S(NEtMe)⁺ + NEtMe + 2 e⁻ (X = NEtMe, ethylmethylamido)", "ωB97M-V": 9.58, "PBE0-D3(BJ)": 9.58, "r²SCAN-D4": 9.36, "B2GP-PLYP-D3(BJ)": 9.5, "CCSD(T)": 9.56}], "agreement": {"margin": 0.05, "all methods": {"on_each_member's_sign": {"agree": 3, "disagree": 0}, "on_each_pair's_order": {"agree": 3, "disagree": 0}}, "PBE0-D3(BJ) against ωB97M-V": {"on_each_member's_sign": {"agree": 3, "disagree": 0}, "on_each_pair's_order": {"agree": 3, "disagree": 0}, "mean_difference": -0.01, "mean_absolute_difference_as_percent_of_the_mean_size": 0.1, "mean_absolute_difference_in_changes_between_members_as_percent_of_their_mean_size": 3.4}, "r²SCAN-D4 against ωB97M-V": {"on_each_member's_sign": {"agree": 3, "disagree": 0}, "on_each_pair's_order": {"agree": 3, "disagree": 0}, "mean_difference": -0.17, "mean_absolute_difference_as_percent_of_the_mean_size": 1.7, "mean_absolute_difference_in_changes_between_members_as_percent_of_their_mean_size": 15.7}, "B2GP-PLYP-D3(BJ) against ωB97M-V": {"on_each_member's_sign": {"agree": 3, "disagree": 0}, "on_each_pair's_order": {"agree": 3, "disagree": 0}, "mean_difference": -0.107, "mean_absolute_difference_as_percent_of_the_mean_size": 1.1, "mean_absolute_difference_in_changes_between_members_as_percent_of_their_mean_size": 5.6}, "CCSD(T) against ωB97M-V": {"on_each_member's_sign": {"agree": 3, "disagree": 0}, "on_each_pair's_order": {"agree": 3, "disagree": 0}, "mean_difference": -0.0433, "mean_absolute_difference_as_percent_of_the_mean_size": 0.4, "mean_absolute_difference_in_changes_between_members_as_percent_of_their_mean_size": 5.6}}}, {"quantity": "the threshold at 0 K of dissociative attachment, with the electron on what remains, in eV", "methods_and_checks": ["A threshold is the least energy that an electron has to bring for the parts at rest, with no barrier or resonance calculated, and a negative one means that the step gives out energy. Single points in PySCF, in a triple-zeta basis with diffuse functions (quadruple zeta for CCSD(T)), on ωB97X-D3(BJ) structures, with a shared spin–orbit shift and, unless the value is vertical, zero-point energy. A member may never have been made. Each ion has the lowest form that any start reached. Other isomers weren't searched for, and may lie lower. Thresholds of attachment aren't checked against measurements."], "members": [{"member": "e⁻ + SH(NEtMe) → S(NEtMe)⁻ + H (X = H)", "ωB97M-V": 1.71, "PBE0-D3(BJ)": 1.7, "r²SCAN-D4": 1.66, "B2GP-PLYP-D3(BJ)": 1.65, "CCSD(T)": 1.65}, {"member": "e⁻ + S(NHMe)(NEtMe) → S(NEtMe)⁻ + NHMe (X = NHMe, methylamido)", "ωB97M-V": 1.05, "PBE0-D3(BJ)": 1.08, "r²SCAN-D4": 0.88, "B2GP-PLYP-D3(BJ)": 1.02, "CCSD(T)": 0.98}, {"member": "e⁻ + S(NEtMe)2 → S(NEtMe)⁻ + NEtMe (X = NEtMe, ethylmethylamido)", "ωB97M-V": 0.81, "PBE0-D3(BJ)": 0.83, "r²SCAN-D4": 0.62, "B2GP-PLYP-D3(BJ)": 0.81, "CCSD(T)": 0.79}], "agreement": {"margin": 0.05, "all methods": {"on_each_member's_sign": {"agree": 3, "disagree": 0}, "on_each_pair's_order": {"agree": 3, "disagree": 0}}, "PBE0-D3(BJ) against ωB97M-V": {"on_each_member's_sign": {"agree": 3, "disagree": 0}, "on_each_pair's_order": {"agree": 3, "disagree": 0}, "mean_difference": 0.0133, "mean_absolute_difference_as_percent_of_the_mean_size": 1.7, "mean_absolute_difference_in_changes_between_members_as_percent_of_their_mean_size": 4.4}, "r²SCAN-D4 against ωB97M-V": {"on_each_member's_sign": {"agree": 3, "disagree": 0}, "on_each_pair's_order": {"agree": 3, "disagree": 0}, "mean_difference": -0.137, "mean_absolute_difference_as_percent_of_the_mean_size": 11.5, "mean_absolute_difference_in_changes_between_members_as_percent_of_their_mean_size": 15.6}, "B2GP-PLYP-D3(BJ) against ωB97M-V": {"on_each_member's_sign": {"agree": 3, "disagree": 0}, "on_each_pair's_order": {"agree": 3, "disagree": 0}, "mean_difference": -0.03, "mean_absolute_difference_as_percent_of_the_mean_size": 2.5, "mean_absolute_difference_in_changes_between_members_as_percent_of_their_mean_size": 6.7}, "CCSD(T) against ωB97M-V": {"on_each_member's_sign": {"agree": 3, "disagree": 0}, "on_each_pair's_order": {"agree": 3, "disagree": 0}, "mean_difference": -0.05, "mean_absolute_difference_as_percent_of_the_mean_size": 4.2, "mean_absolute_difference_in_changes_between_members_as_percent_of_their_mean_size": 5.6}}}]}